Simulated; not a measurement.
{"step": "IrO(Cp)* → Ir(Cp)* + O*", "abbreviations": {"Cp": "cyclopentadienyl, C5H5"}, "face": "Ir(100)", "about": "Part of a network of reactions for the thermal atomic layer deposition of Ir on itself. The slab was cut from the crystal at rev-vdW-DF2's lattice (a = 3.859 Å), and is 7.7 Å thick, with its lowest 60% of atoms held. In rev-vdW-DF2 its surface energy is 22% above that of the lowest face that was tried, (111). In rev-vdW-DF2's tests of this slab with Cl, CO and an adatom, a finer k-mesh than the energies' moved an energy of adsorption by up to 0.009 eV (0.5%), a wider cell (where the site was the same) by 0.02 eV (0.9%), and more held layers by 0.06 eV (3.3%), where the percentages are of those energies' mean size. This face is as it was cut. A real clean Ir(100) takes on a denser, nearly hexagonal top layer, which many adsorbates undo, and which wasn't calculated.", "method": "Plane-wave PAW DFT in our DFT code. rev-vdW-DF2 made the structures and vibrations, from starts that learned potentials proposed, and r²SCAN+rVV10, optB88-vdW and RPBE are single points on those structures. optB88-vdW is close kin to rev-vdW-DF2, so their agreement shows little, and RPBE has no dispersion, so it binds large fragments too weakly. A star marks what is adsorbed. Each fragment is alone in its cell on a clean face, where a film that grows is crowded and rough. Energies are electronic, with no zero-point energy unless they say so. The slab is Ir80, with its lowest 48 atoms held, in a cell of 1.19 nm² by 25 Å, with a dipole correction. Its k-mesh is 2×2 shifted for structures and 3×3 shifted for energies, which are extrapolated from a Gaussian smearing of 0.2 eV. Each energy had a search for lower electronic states. rev-vdW-DF2's also tested for a magnet, and the other methods have spin only where it found one. Wavenumbers are with the slab held still, so by the reduced mass the stretch of a bond to one of its atoms is too low, by up to about half where that atom is much the lighter. Reactants and products are each at their lowest found, and apart, from runs that aren't among those timed here. Atoms count as bonded within 1.22 times the sum of their covalent radii plus 0.1 Å, and hollows of different stacking aren't told apart.", "search": "The learned potential PET-MAD began 18 scans and 40 guesses with the bonds half made, and refined the lowest, which it also tried at 24 other places. Another learned potential climbed from 32 copies of the lowest tops. DFT tried 3 of the lowest paths, and a lower one may exist. Moves between sites and conformers are taken to be faster than the step. One calculator jumped between all these structures, which is the likely cause of any warning on its trajectory's energy.", "known_errors": ["Against 15 barriers of small molecules on Ru, Rh, Ir and NiAl, derived from measurements (three are those of functionals that match molecular beams, one of them RPBE), the mean absolute error was 0.41 eV (46% of the mean size) in rev-vdW-DF2, 0.50 (55%) in r²SCAN+rVV10, 0.35 (39%) in optB88-vdW and 0.16 (18%) in RPBE. On average rev-vdW-DF2 put the 7 from the gas 0.56 eV (77%) too low, the 5 splittings on the surface 0.29 eV (31%) too low and the 3 recombinations 0.28 eV (22%) too high. In rev-vdW-DF2, 29 differences between them of over 0.2 eV (0.87 on average) were 58% off, and 86% had the right sign. So rev-vdW-DF2 missed our pass mark (0.2 eV and 25%, with differences under 50% off and 85% right in sign). RPBE met it. Trends between faces are barely tested. No measured case had a halogen, a precursor or a large ligand, or was on Mo or a silicide.", "In all 26 whole reactions that were checked against tabulated enthalpies (of metal halides, carbonyls and RuO₄), all four methods put the way from the gaseous precursor to the film too far uphill, by a mean 1.6 to 1.9 eV a molecule (47% to 57% of the mean size). Their spread doesn't show this error, and how it's shared among the steps is unknown.", "A random 162 steps were searched again on PET-MAD alone, about three times as hard and from another seed. In rev-vdW-DF2 its top was over 0.1 eV lower (about 14% of a typical barrier) in 24, and that much higher in 11. Only 10 of the lower ones were converged saddles that lead to the products, and those were at most 0.5 eV lower.", "As a test of the program alone, VASP made r²SCAN+rVV10 single points on the same structures for 1099 steps of smaller fragments without spin. Its barriers differed from our DFT code's by a mean 0.004 eV (0.6% of their mean size), and by at most 0.03."], "outcome": "The top is a saddle that was converged on DFT's forces, with a negative curvature along its mode. DFT relaxations from its two sides gave the structures before and after it. Those could stop at 0.05 eV/Å, so either may be a shelf and no true minimum.", "top_above_the_reactants_eV": {"rev-vdW-DF2": 0.6, "r²SCAN+rVV10": 0.53, "optB88-vdW": 0.58, "RPBE": 0.84, "range": "0.31 eV, 49% of their mean size (0.07 eV without RPBE)"}, "reaction_energy_eV": {"rev-vdW-DF2": -0.26, "r²SCAN+rVV10": -0.39, "optB88-vdW": -0.36, "RPBE": -0.71, "range": "0.45 eV, 105% of their mean size (0.13 eV without RPBE)", "signs": "agree"}, "rates": {"about": "By transition-state theory, at kT/h over the highest in free energy of the top and the two sides, with no tunnelling, diffusion or count of equivalent paths. Where two fragments meet, a constant is per site, and is to be multiplied by both coverages. The adsorbate's atoms vibrate harmonically on a rigid slab, with imaginary modes and those under 50 cm⁻¹ raised to that, which understates the entropy of what is loosely bound.", "°C": [200, 300, 400], "forward": {"rev-vdW-DF2_zero_point_change_to_the_top_eV": -0.05, "rev-vdW-DF2_prefactor_over_the_top_at_300_°C_per_s": "2.5e+12", "log10_rate_constant_per_s": {"rev-vdW-DF2": [6.5, 7.6, 8.3], "r²SCAN+rVV10": [7.2, 8.1, 8.8], "optB88-vdW": [6.7, 7.7, 8.4], "RPBE": [3.9, 5.4, 6.5], "range": [3.3, 2.7, 2.3], "range_without_RPBE": [0.7, 0.5, 0.5]}}, "backward": {"rev-vdW-DF2_zero_point_change_to_the_top_eV": -0.09, "rev-vdW-DF2_prefactor_over_the_top_at_300_°C_per_s": "1.4e+11", "log10_rate_constant_per_s": {"rev-vdW-DF2": [3.0, 4.4, 5.4], "r²SCAN+rVV10": [2.4, 3.9, 5.0], "optB88-vdW": [2.2, 3.7, 4.8], "RPBE": [-4.3, -1.7, 0.3], "range": [7.3, 6.1, 5.1], "range_without_RPBE": [0.8, 0.7, 0.6]}}}, "in_rev-vdW-DF2": {"apart": {"IrO(Cp)*": "Ir to 4 Ir; C to 1 Ir (×4)", "Ir(Cp)*": "Ir to 4 Ir", "O*": "O to 2 Ir"}, "along_the_path": {"before": {"eV_against_the_top_on_the_structures_mesh": -0.43, "parting_Ir1–O12_Å": 1.89, "bonded": "Ir to 4 Ir; C to 1 Ir (×4); O to 1 Ir"}, "top": {"eV_against_the_top_on_the_structures_mesh": 0.0, "parting_Ir1–O12_Å": 2.25, "bonded": "Ir to 4 Ir; C to 1 Ir (×4); O to 2 Ir"}, "after": {"eV_against_the_top_on_the_structures_mesh": -0.27, "parting_Ir1–O12_Å": 3.07, "bonded": "Ir to 4 Ir; C to 1 Ir (×4); O to 2 Ir"}}, "at_the_top": {"bonds_to_the_slab_Å": {"Ir1–Ir(s)": [2.47, 2.51, 2.74, 2.76], "C2–Ir(s)": [2.2], "C4–Ir(s)": [2.13], "C6–Ir(s)": [2.14], "C8–Ir(s)": [2.2], "O12–Ir(s)": [1.95, 2.28]}, "own_bonds_Å": {"C2–C4": 1.49, "C4–C6": 1.5, "C6–C8": 1.5, "Ir1–C10": 2.04, "C2–C10": 1.5, "C8–C10": 1.51, "Ir1–O12": 2.25}, "bader_charge_e": -0.81, "bader_charges_e": {"Ir1": 0.23, "C2": -0.09, "C4": -0.1, "C6": -0.1, "C8": -0.09, "C10": -0.13, "O12": -0.79}, "work_function_eV": {"clean": 5.81, "with_it": 4.88}, "d_band_centre_of_the_bonded_atoms_when_clean_eV": -2.02, "largest_move_of_a_slab_atom_Å": 0.19, "wavenumbers_cm-1": "195i 93 120 148 154 192 226 232 377 408 469 523 539 611 730 743 821 851 858 888 899 913 943 946 983 1015 1156 1187 1208 1247 1280 2767 2991 3002 3045 3047", "structure_Å": "Ir1 0.00 0.00 1.74; C2 -1.28 2.67 2.18; H3 -2.25 2.50 2.67; C4 -0.83 4.09 2.03; H5 -1.33 4.86 2.63; C6 0.68 4.07 2.03; H7 1.18 4.83 2.65; C8 1.11 2.65 2.19; H9 2.05 2.47 2.71; C10 -0.11 1.85 2.60; H11 -0.12 1.46 3.66; O12 0.98 -2.02 1.60; Ir(s) -1.54 -0.99 0.03; Ir(s) -1.45 1.76 0.19; Ir(s) 1.51 -0.98 0.05; Ir(s) 1.36 1.78 0.18; Ir(s) -1.40 4.49 0.02; Ir(s) 1.31 4.49 0.03; Ir(s) 1.31 -3.69 0.08"}}, "notes_on_the_results": {"doubts": ["IrO(Cp)* has a ring that lies on the slab, and holds its Ir by only one carbon, so it's well on the way to splitting."]}, "run_times": ["a search for a fragment's poses with the learned potential PET-MAD (92 atoms): 964 s on 16 vCPUs (Intel Xeon).", "a search for a step's saddles with the learned potential PET-MAD (92 atoms): 1,658 s on 16 vCPUs (AMD EPYC).", "rev-vdW-DF2 search for a saddle and its ends in our DFT code, with the learned potential PET-MAD choosing the steps, 2 runs (92 atoms): 825 to 1,033 s each on 16 vCPUs (AMD EPYC, Intel Xeon).", "rev-vdW-DF2 relaxation of a slab in our DFT code (80 atoms): 58 s on 16 vCPUs (Intel Xeon).", "rev-vdW-DF2 single point on a slab in our DFT code, with a search for lower electronic states, 3 runs (80 to 92 atoms): 29 to 641 s each on 16 vCPUs (AMD EPYC, Intel Xeon).", "r²SCAN+rVV10 single point on a slab in our DFT code, with a search for lower electronic states, 2 runs (80 to 92 atoms): 193 to 237 s each on 16 vCPUs (AMD EPYC).", "optB88-vdW single point on a slab in our DFT code, with a search for lower electronic states, 2 runs (80 to 92 atoms): 49 to 80 s each on 16 vCPUs (AMD EPYC).", "RPBE single point on a slab in our DFT code, with a search for lower electronic states, 2 runs (80 to 92 atoms): 56 to 183 s each on 16 vCPUs (AMD EPYC, Intel Xeon).", "searches for saddles and their ends with a learned potential, and not DFT (92 atoms): 17 s on one shared H100.", "rev-vdW-DF2 force constants of an adsorbate by finite differences in our DFT code, 2 runs (92 atoms): 670 to 1,050 s each on 16 vCPUs (AMD EPYC)."]}